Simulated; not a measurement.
{"formula": "BeZnSn2As4", "space_group": "I-4", "property": "point defect", "of": {"defect": "Li on Be's site"}, "method": {"name": "HSE06 supercell at one k-point, with the atoms held where r²SCAN left them after a search in PBEsol, and corrected for its size", "program": "VASP 6.6.1, with our DFT code for the band gap and the permittivities, and pydefect 0.10.1 for the correction", "known_error": "Only two deep acceptors' levels were checked, which were 0.06 and 0.13 eV deeper than measured."}, "notes": ["Charges from +1 to −1 were calculated, in a supercell of 48 atoms whose images lie 10.7 Å apart. There, at one mean-value k-point, away from Γ, VASP relaxed seven defect structures with PBEsol, and then, with r²SCAN, the best at each charge that the defect held. A relaxation stops, often at its first step in the second functional, once it is predicted to gain under 4 meV more in the first or 8 meV in the second, and that gain is counted. One that runs out of steps may have up to 50 meV left. The size correction (after Kumagai and Oba) uses a static permittivity of 14.3 to 14.4 by axis.", "Only the nearest neighbours are listed, so longer bonds may be left out.", "A shallow level's depth isn't the hybrid's own, since the model takes its mass and permittivity from the study in r²SCAN.", "The remaining notes are on the crystal's structure and ground state.", "With spin–orbit coupling a gap in r²SCAN is usually too narrow, so it needn't be nearer the real one than the gap without."], "values": {"host_band_gap_eV": 1.15, "stable_charges": [0, -1], "transition_levels": [{"charges": "0/-1", "above_valence_band_eV": 0.03, "below_conduction_band_eV": 1.12, "kind": "shallow acceptor"}]}, "structure": {"cell": {"a": 5.73, "c": 11.554}, "sites": [["Be", "2a", 0, 0, 0], ["Zn", "2c", 0, 0.5, 0.25], ["Sn", "2b", 0, 0, 0.5], ["Sn", "2d", 0, 0.5, 0.75], ["As", "8g", 0.2119, 0.2362, 0.1197]], "relaxed_in": "r²SCAN", "starting_structure": "a calculated one from the Open Quantum Materials Database"}, "ground_state": {"method": "r²SCAN", "program": "our DFT code", "energy_above_hull_meV_per_atom": 5, "magnetic_order": "none"}, "notes_on_the_results": {"notes": ["VASP then ran HSE06 on two of the defect's structures and on the perfect cell, with the atoms held. Those are the states that were stable in r²SCAN or might become so, and the hybrid hasn't tested any other charge. The valence-band top is the perfect cell's highest level, moved by r²SCAN's step from its k-point to the true top, and the gap of 1.2 eV is HSE06's by our DFT code. These values leave out spin–orbit coupling, which narrows the ground state's gap by 0.11 eV.", "As the Fermi level rises through the gap, the defect's charge goes from 0 to −1. (0/−1) is shallow: no deeper state of its hole was found, and a hydrogen-like model with a calculated band mass of 0.39 free-electron masses binds it by roughly 0.026 eV. No positive state was found to be stable in the gap.", "Counting from the valence-band top, the study from r²SCAN's energies, in the same gap, has (0/−1) shallow, about 0.026 eV from the valence-band top by a hydrogen-like model.", "At a charge of −1, it has 4 As at 2.42 Å, where Be had 4 As at 2.28 Å.", "The remaining notes are on the crystal's structure and ground state.", "At its size, the gap in r²SCAN is typically 20 to 40% too narrow, by our tests, and can be under half the real one."]}, "run_times": {"this_property": ["Our DFT code, r²SCAN single point (8 atoms, 4×4×4 k-mesh): 10 s on 4 vCPUs (Intel Xeon Platinum 8488C).", "Our DFT code, HSE06 single point with band energies (8 atoms, 75 k-points, bands at 2 k-points): 56 s on 16 vCPUs (AMD EPYC).", "Our DFT code, r²SCAN single point with band energies (8 atoms, 5×5×5 k-mesh, bands at 4 k-points): 11 s on 4 vCPUs (Intel Xeon Platinum 8488C).", "Our DFT code, r²SCAN DFPT Γ-point phonons, permittivity and Born charges with their ground state (8 atoms, 200 k-points, further k-points of its own for the field's response): 5.3 min on 4 vCPUs (Intel Xeon 6975P-C).", "pydefect, finite-size charge corrections, 8 runs: 2 to 3 s each on 4 vCPUs, summing to 18 s.", "Its runs, timed or not, include those on the perfect crystal, and the semilocal search for the defect's structures."]}}